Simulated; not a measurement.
{"formula": "NbPd6Te", "space_group": "P4/mmm", "property": "electric field gradients and quadrupole couplings", "method": {"name": "r²SCAN", "program": "our DFT code", "known_error": "In our tests on 74 crystals, 83 quadrupole couplings of various elements lay typically 10% from the measured ones, and within 25% four times in five, though small ones can be far off."}, "notes": ["The gradients are for atoms at rest. Vzz is the tensor's principal value of largest size. A coupling is the size of eQVzz/h, for the isotope's tabulated quadrupole moment Q (Stone, IAEA, INDC(NDS)-0833, 2021). A site's number counts its element's sites in the structure's order.", "Spin–orbit coupling is left out, which can move the gradients at and beside Te. In our tests it moved some heavy elements' by next to nothing, and Bi's in Bi₂Se₃ by over half."], "caution": "Some of these results are doubtful; see the notes after them.", "structure": {"cell": {"a": 3.974, "c": 8.196}, "sites": [["Nb", "1a", 0, 0, 0], ["Pd", "1c", 0.5, 0.5, 0], ["Pd", "1d", 0.5, 0.5, 0.5], ["Pd", "4i", 0, 0.5, 0.2291], ["Te", "1b", 0, 0, 0.5]], "relaxed_in": "r²SCAN", "starting_structure": "a calculated one from the Alexandria database"}, "values": {"sites": {"Nb": {"Vzz_1e21_V_per_m2": 0.54, "asymmetry": 0.0, "Vzz_axis": "along c", "isotope": "93Nb", "quadrupole_coupling_size_MHz": 4.14, "highest_NQR_line_MHz": 0.69}, "Pd1": {"Vzz_1e21_V_per_m2": -10.0, "asymmetry": 0.0, "isotope": "105Pd", "quadrupole_coupling_size_MHz": 160, "highest_NQR_line_MHz": 48.0}, "Pd2": {"Vzz_1e21_V_per_m2": -7.59, "asymmetry": 0.0, "isotope": "105Pd", "quadrupole_coupling_size_MHz": 121, "highest_NQR_line_MHz": 36.3}, "Pd3": {"Vzz_1e21_V_per_m2": -8.85, "asymmetry": 0.15, "isotope": "105Pd", "quadrupole_coupling_size_MHz": 141, "highest_NQR_line_MHz": 42.2}, "Te": {"Vzz_1e21_V_per_m2": -2.13, "asymmetry": 0.0}}}, "ground_state": {"method": "r²SCAN", "program": "our DFT code", "energy_above_hull_meV_per_atom": 49, "magnetic_order": "none"}, "notes_on_the_results": {"notes": ["At Nb, a coarser mesh of k-points changes the gradient by 22%.", "By Löwdin's projections, Nb's d orbitals hold 3.97 electrons, and dxy + dx²−y² − (dxz + dyz)/2 − dz² is +0.02, with z along the axis of Vzz. These counts move charge from anions to cations, so they compare only between sites with like neighbours, and to about 0.03 electron. A positive imbalance makes Vzz more positive, but uneven p orbitals, which aren't counted, often outweigh it.", "The gradient at Pd1, Pd2 and Pd3 is what is left of large parts that cancel. In our repeats of gradients over 0.3 × 10²¹ V/m² that passed our other checks, our DFT code's and VASP's sizes differed by over a quarter at 3 of 36 sites of Pd and 12 of 55 of Pt.", "At Pd1, Pd2, Pd3 and Te, a coarser mesh of k-points may change the gradient by up to a quarter, or by 0.04 × 10²¹ V/m² where it is small."]}, "run_times": {"this_property": ["Our DFT code, r²SCAN single point with electric field gradients (8 atoms, 3,072 k-points): 18 s on 16 vCPUs (AMD EPYC).", "Our DFT code, r²SCAN single point with electric field gradients (8 atoms, 1,440 k-points): 27 s on 4 vCPUs (AMD EPYC).", "Our DFT code, r²SCAN single point (8 atoms, 648 k-points): 24 s on 4 vCPUs (AMD EPYC).", "Together these used 8.2 vCPU-minutes."]}}